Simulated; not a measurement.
{"formula": "BaIrSb", "space_group": "P2_13", "property": "Mössbauer parameters", "of": {"nucleus": "121Sb"}, "method": {"name": "r²SCAN+rVV10", "program": "dft", "known_error": "In our tests its isomer shifts missed 16 measured ones by 0.5 mm/s on average, and its quadrupole couplings missed 83 measured ones of various elements, three of them Sb's, by 10% in the median."}, "notes": ["The parameters are for atoms at rest. Velocities are for the γ ray of 37.13 keV. The coupling is eQVzz, for the ground level's tabulated quadrupole moment Q of −543 mb (Stone, IAEA, INDC(NDS)-0833, 2021).", "The isomer shift is against InSb, from the density at the nucleus by a straight line that is fitted to the measured shifts of 16 sites. In our tests that line put InSb itself at +0.47 mm/s, and not at zero. How well it ranks similar crystals hasn't been tested.", "Spin–orbit coupling is left out, which can move the gradients at and beside Ir and Sb. In our tests it moved some heavy elements' by next to nothing, and Bi's in Bi₂Se₃ by over half."], "structure": {"cell": {"a": 7.023}, "sites": [["Ba", "4a", 0.102, 0.102, 0.102], ["Ir", "4a", 0.8348, 0.8348, 0.8348], ["Sb", "4a", 0.4084, 0.4084, 0.4084]], "relaxed_in": "r²SCAN+rVV10", "starting_structure": "a calculated one from the Alexandria database"}, "values": {"sites": {"Sb": {"isomer_shift_mm_per_s": 1.77, "quadrupole_coupling_mm_per_s": -7.05, "Vzz_1e21_V_per_m2": 16.1, "asymmetry": 0, "Vzz_axis": "along ⟨111⟩"}}}, "ground_state": {"method": "r²SCAN+rVV10", "program": "dft", "energy_above_hull_meV_per_atom": 83, "magnetic_order": "none"}, "notes_on_the_results": {"notes": ["By Löwdin's projections, Sb's valence shell holds 1.52 s and 3.44 p electrons, of which the p orbital along the axis of Vzz holds 1.13 electrons, and the two across it 1.15 each on average. These counts move charge from anions to cations, so they compare only between sites with like neighbours, and to about 0.03 electron. In our tests an imbalance of under 0.2 electron followed the gradient poorly. In a few test crystals an s electron was worth about −19 mm/s of shift, and a p electron +1."]}, "run_times": {"this_property": ["r²SCAN+rVV10 single point with electric field gradients (12 atoms, 9×9×9 k-mesh): 14 s on 16 vCPUs (AMD EPYC).", "r²SCAN+rVV10 single point with electric field gradients (12 atoms, 250 k-points): 37 s on 4 vCPUs (Intel Xeon).", "r²SCAN+rVV10 single point (12 atoms, 250 k-points): 40 s on 4 vCPUs (AMD EPYC).", "Together these used 8.9 vCPU-minutes."]}}